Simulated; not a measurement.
{"formula": "SrNb6O16", "space_group": "Amm2", "property": "surface energy and band edges", "of": {"face": "(0 3 1)", "terminations": ["O, with O at 0.14 Å and O at 0.54 Å beneath it as cut", "2 O, with O at 0.13 Å beneath it as cut"]}, "method": {"name": "r²SCAN on a slab", "program": "dft"}, "notes": ["The cut breaks 9.1 Nb–O (1.92 to 2.14 Å) and 3.4 Sr–O (2.66 to 2.73 Å) bonds per nm², for the two new faces together.", "The slab's two sides differ, so its energy and stress are their means, and any pair of numbers is in the order of the terminations.", "The slab is bare and stoichiometric. A learned potential (PET-OMat) chose its cut.", "The remaining notes are on the crystal's structure and ground state.", "The gap in r²SCAN is typically 20 to 30% too narrow, by our tests."], "caution": "Some of these results are doubtful; see the notes after them.", "structure": {"cell": {"a": 3.862, "b": 10.361, "c": 14.839}, "sites": [["Sr", "2a", 0, 0, -0.0005], ["Nb", "2b", 0.5, 0, 0.1914], ["Nb", "2b", 0.5, 0, 0.4051], ["Nb", "4e", 0.5, 0.1817, 0.8368], ["Nb", "4e", 0.5, 0.1868, 0.5837], ["O", "2a", 0, 0, 0.1747], ["O", "2a", 0, 0, 0.396], ["O", "2b", 0.5, 0, 0.5417], ["O", "2b", 0.5, 0, 0.8864], ["O", "4d", 0, 0.1716, 0.86], ["O", "4d", 0, 0.186, 0.5861], ["O", "4e", 0.5, 0.1242, 0.2879], ["O", "4e", 0.5, 0.1277, 0.0844], ["O", "4e", 0.5, 0.1483, 0.7145], ["O", "4e", 0.5, 0.1926, 0.4451]], "relaxed_in": "r²SCAN", "starting_structure": "a calculated one from the Materials Project", "slab": {"atoms": 138, "thickness_A": 20.2, "surface_cell": {"a": 3.86, "b": 22.85, "gamma": 90.0}}}, "values": {"mean_surface_energy_J_per_m2": null, "ionisation_energy_eV": null, "electron_affinity_eV": null}, "ground_state": {"method": "r²SCAN", "program": "dft", "energy_above_hull_meV_per_atom": 19, "magnetic_order": "none"}, "notes_on_the_results": {"notes": ["As cut, the slab has an electric field inside, from a polar cut or from charge that passes between its sides, and it wasn't relaxed. Another termination of this face needn't have one. Such a field tilts a slab's levels, and makes its energy depend on its thickness. So its figures are unreliable, and none is given as a value."], "on_the_method": {"known_error": "None applies, since it gives no value."}}, "run_times": {"this_property": ["The learned potential PET-OMat, first guess at the structure, which DFT may not use (23 atoms): 14 s on 4 vCPUs (AMD EPYC).", "The learned potential PET-OMat, screening and relaxations of candidate slabs, 5 runs (at most 128 atoms): from 1.8 min (1 face) to 8.6 min (12 faces) on 16 vCPUs, summing to 21 min.", "r²SCAN single point, 24 runs: from 47 s (46 atoms, 12 k-points, cell with vacuum) to 2.2 h (138 atoms, 42 k-points, cell with vacuum) on 16 vCPUs, summing to 6.1 h.", "r²SCAN single point, 7 runs: from 11 s (23 atoms, 54 k-points) to 50 s (46 atoms, 4 k-points, cell with vacuum) on 4 vCPUs (AMD EPYC), summing to 2.8 min.", "r²SCAN relaxation in a fixed cell, 4 runs (cell with vacuum): from 2.9 min (46 atoms, 10 k-points, 6 steps) to 40 min (115 atoms, 5 k-points, 29 steps) on 16 vCPUs (AMD EPYC), summing to 57 min.", "r²SCAN single point with band energies, 2 runs (12 k-points, bands at 21 k-points, cell with vacuum): 3.8 min (69 atoms) and 15 min (115 atoms) on 16 vCPUs (AMD EPYC).", "r²SCAN single point with band energies, 2 runs (23 atoms, bands at 1 k-point): 20 s (32 k-points) and 27 s (54 k-points) on 4 vCPUs (AMD EPYC).", "HSE06 single point with band energies (23 atoms, 54 k-points, bands at 4 k-points): 98 s on 16 vCPUs (AMD EPYC).", "HSE06 single point (46 atoms, 4 k-points, cell with vacuum): 7.5 min on 16 vCPUs (AMD EPYC).", "Together these used 126 vCPU-hours.", "These runs were for 8 cuts of its faces together."]}}